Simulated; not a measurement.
{"formula": "ScAu2Si", "space_group": "Cmcm", "property": "plasma frequency and Fermi velocity", "method": {"name": "r²SCAN", "program": "The DFT code and BoltzTraP2 26.3.1", "known_error": "In our tests on 28 metals, its plasma frequencies missed the measured ones by 13% in the median and were mostly too high, most of all in the magnets Fe and FeSn, at 1.7 and 2.6 times the measured."}, "notes": ["BoltzTraP2 interpolated the bands from 642 irreducible k-points. The sums over the Fermi surface are at 300 K, without spin–orbit coupling. The plasma frequency is Drude's, unscreened. All electrons are taken to have one mean free path λ, which isn't calculated. Correlations that make electrons heavier are left out."], "structure": {"cell": {"a": 4.01, "b": 10.02, "c": 6.975}, "sites": [["Sc", "4c", 0, 0.0644, 0.25], ["Au", "8f", 0, 0.3654, 0.047], ["Si", "4c", 0, 0.7798, 0.25]], "relaxed_in": "r²SCAN", "starting_structure": "a calculated one from the Alexandria database"}, "values": {"plasma_frequency_eV": 3.86, "rms_fermi_velocity_1e5_m_per_s": 5.4, "resistivity_times_mean_free_path_1e-16_ohm_m2": 18.7, "lowest_plasma_frequency_eV": 3.22, "highest_plasma_frequency_eV": 4.89, "resistivity_times_mean_free_path_along_best_axis_1e-16_ohm_m2": 12.5, "resistivity_times_mean_free_path_along_worst_axis_1e-16_ohm_m2": 25.8}, "ground_state": {"method": "r²SCAN", "program": "dft", "energy_above_hull_meV_per_atom": 56, "magnetic_order": "none"}, "notes_on_the_results": {"notes": ["The plasma frequency is 4.89 eV along a, 3.22 along b and 3.22 along c, with a root mean square of 3.86. On their own k-mesh, these sums have 0.34 states per eV and atom at the Fermi level.", "The resistivity times λ is 12.5 × 10⁻¹⁶ Ω m² along a, 24.0 along b and 25.8 along c, with a harmonic mean of 18.7."]}, "run_times": {"this_property": ["r²SCAN single point with band energies (8 atoms, 320 k-points, bands at 102 k-points): 22 s on 4 vCPUs (AMD EPYC).", "r²SCAN single point with band energies, 4 runs (8 atoms, 320 k-points): from 11 s (bands at 264 k-points) to 15 s (bands at 320 k-points) on 16 vCPUs (AMD EPYC), summing to 53 s.", "BoltzTraP2, band interpolation and Boltzmann transport, 3 runs (8 atoms, 4 bands): from 4 s (102 irreducible k-points) to 5 s (642 irreducible k-points) on 4 vCPUs (AMD EPYC), summing to 13 s.", "Together these used 16 vCPU-minutes."]}}